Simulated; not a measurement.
{"formula": "Ba5Sb2OSe", "space_group": "P4/mmm", "property": "Seebeck coefficient against doping and temperature", "of": {"carriers": "holes"}, "method": {"name": "Boltzmann equation at a constant relaxation time, on r²SCAN's bands with spin–orbit coupling and without rVV10", "program": "The DFT code and BoltzTraP2 26.3.1", "known_error": "In our tests on 18 doped crystals with gaps under 1 eV in r²SCAN, it missed 76 measured coefficients by 24 μV/K in the median, and nine in ten by under 100. Our checks add no k-points between the lines that a note describes, so a value can occasionally be off by several times what they show, above all where many bands cross near an edge, as in a supercell."}, "notes": ["Each mass is that of one parabolic band with as many holes and the same conductivity or Seebeck coefficient. Those are of the holes alone, and count the undoped crystal's own among them.", "While one sign of carrier conducts, the coefficient depends on how the relaxation time changes with energy, and not on its length. The second set of values has scattering in proportion to the density of states, which in doped crystals missed measurements by more, nearly always falling short, and sometimes had the wrong sign.", "Doping only moves the Fermi level in the static crystal's bands, which is crude at 10²¹ per cm³. Phonon drag and polarons are left out, and whether the crystal can be so doped or so heated isn't calculated.", "The remaining notes are on the crystal's structure and ground state.", "Without spin–orbit coupling, a narrow gap in r²SCAN+rVV10 of a compound of Sb, Te, Hg or Tl can be too wide as well as too narrow.", "With spin–orbit coupling a gap in r²SCAN+rVV10 is usually too narrow, so it needn't be nearer the real one than the gap without."], "caution": "Some of these results are doubtful; see the notes after them.", "values": {"net_doping_per_cm3": [1e+18, 1e+19, 1e+20, 1e+21], "seebeck_coefficient_microvolt_per_K": {"300 K": [386, 197, 47, 27], "600 K": [469, 274, 103, 52], "900 K": [368, 331, 158, 73]}, "seebeck_coefficient_with_scattering_by_density_of_states_microvolt_per_K": {"300 K": [330, 150, 18, 4], "600 K": [418, 225, 48, -5], "900 K": [282, 268, 84, -14]}, "seebeck_coefficient_by_axis_microvolt_per_K": {"a": {"300 K": [387, 198, 47, 25], "600 K": [468, 273, 99, 47], "900 K": [373, 326, 150, 67]}, "c": {"300 K": [333, 142, 110, 37], "600 K": [506, 329, 265, 75], "900 K": [250, 473, 312, 105]}}, "conductivity_over_relaxation_time_1e18_per_ohm_m_s": {"300 K": [0.093, 0.89, 6.5, 27], "600 K": [0.075, 0.73, 5.7, 26], "900 K": [0.078, 0.58, 4.8, 24]}, "conductivity_over_relaxation_time_by_axis_1e18_per_ohm_m_s": {"a": {"300 K": [0.14, 1.3, 9.6, 33], "600 K": [0.11, 1.1, 8.3, 32], "900 K": [0.11, 0.85, 6.9, 30]}, "c": {"300 K": [0.0071, 0.057, 0.22, 14], "600 K": [0.0047, 0.044, 0.45, 13], "900 K": [0.0096, 0.059, 0.7, 12]}}, "undoped_seebeck_coefficient_microvolt_per_K": {"600 K": -23, "900 K": -34}, "undoped_seebeck_coefficient_with_scattering_by_density_of_states_microvolt_per_K": {"600 K": -158, "900 K": -100}, "undoped_seebeck_coefficient_by_axis_microvolt_per_K": {"a": {"600 K": 11, "900 K": -14}, "c": {"600 K": -529, "900 K": -300}}, "undoped_conductivity_over_relaxation_time_1e18_per_ohm_m_s": {"600 K": 0.0029, "900 K": 0.051}, "undoped_conductivity_over_relaxation_time_by_axis_1e18_per_ohm_m_s": {"a": {"600 K": 0.0041, "900 K": 0.072}, "c": {"600 K": 0.00056, "900 K": 0.011}}, "undoped_carriers_of_each_sign_per_cm3": {"600 K": 1.9e+16, "900 K": 4.1e+17}, "fermi_level_below_the_valence_band_top_eV": {"300 K": [-0.05, 0.02, 0.16, 0.47], "600 K": [-0.16, -0.04, 0.13, 0.45], "900 K": [-0.29, -0.12, 0.09, 0.43]}, "conductivity_mass_in_electron_masses": {"300 K": [0.3, 0.32, 0.44, 1.1], "600 K": [0.38, 0.39, 0.5, 1.1], "900 K": [0.47, 0.48, 0.59, 1.2]}, "seebeck_mass_in_electron_masses": {"300 K": [0.43, 0.44, 0.34, 0.89], "600 K": [0.42, 0.41, 0.4, 0.87], "900 K": [0.44, 0.44, 0.47, 0.84]}, "highest_power_factor_over_relaxation_time_1e10_W_per_m_K2_s": {"300 K": 3.6, "600 K": 7.2, "900 K": 13}, "doping_at_that_power_factor_per_cm3": {"300 K": 2e+19, "600 K": 4e+19, "900 K": 7e+20}, "seebeck_coefficient_at_that_power_factor_microvolt_per_K": {"300 K": 157, "600 K": 170, "900 K": 83}, "with_a_coefficient_of_at_least_100_microvolt_per_K": {"highest_power_factor_over_relaxation_time_1e10_W_per_m_K2_s": {"900 K": 13}, "doping_at_that_power_factor_per_cm3": {"900 K": 4e+20}, "seebeck_coefficient_at_that_power_factor_microvolt_per_K": {"900 K": 101}}, "gap_of_these_bands_eV": 0.72}, "structure": {"cell": {"a": 5.152, "c": 12.444}, "sites": [["Ba", "1a", 0, 0, 0], ["Ba", "2e", 0, 0.5, 0.5], ["Ba", "2h", 0.5, 0.5, 0.2518], ["Sb", "2g", 0, 0, 0.2925], ["O", "1d", 0.5, 0.5, 0.5], ["Se", "1c", 0.5, 0.5, 0]], "relaxed_in": "r²SCAN+rVV10", "starting_structure": "a calculated one from the Alexandria database"}, "ground_state": {"method": "r²SCAN+rVV10", "program": "dft", "energy_above_hull_meV_per_atom": 51, "magnetic_order": "none"}, "notes_on_the_results": {"notes": ["The undoped crystal's own electrons and holes change the coefficient by 10 μV/K or more up to 10¹⁸ per cm³ at 900 K, and the second set's often at heavier doping and lower temperature too. Those values hang on the gap, and on giving electrons and holes the same relaxation time. r²SCAN usually makes a gap too narrow. HSE06 gives these bands a gap of 0.94 eV.", "The bands have a gap of 0.72 eV, against a gap of 0.90 eV without spin–orbit coupling.", "The sums count the calculated bands' states within 1.2 eV of the band edges, with BoltzTraP2's limit on the Fermi function's argument (fd._FD_XMAX) set to 60. For the second set, our script finds the mean squared velocity at each energy in bins of 0.005 meV, on up to eight randomly shifted k-meshes.", "BoltzTraP2 interpolated the bands from 135 k-points that symmetry leaves distinct, and misses further points near the edges by about 1 meV. The crystal's lattice planes lie up to 12.4 Å apart, so each k-point near a band edge was put on a line of 12 across the zone, at right angles to those planes. As a check, the sums were repeated with lines of half as many, and with a Fourier series that is smoother from one line to the next, each time with other random shifts. That changes the given tables of Seebeck coefficients and conductivities by 2% or less, with a coefficient's size taken as at least 86 μV/K and at most 500.", "The undoped values hang on the gap, and the coefficient above all on the assumption that electrons and holes have the same relaxation time. At 600 K they hold only for a perfect crystal, since a real one's defects can outnumber so few carriers. At 300 K so few carriers cross the gap that they aren't given.", "The values without an axis are for grains of all orientations side by side. It can conduct under 5% as well along c as it does at best, so the coefficient there is of little use, and a few carriers of the other sign can set it.", "The highest power factor is sought among the dopings of 10¹⁷ to 10²¹ per cm³ that give the coefficient the carriers' own sign, and leave the Fermi level within 0.5 eV of the gap. At 900 K its coefficient is under 100 μV/K in size, so the carriers' own conduction of heat would leave a poor thermoelectric."]}, "run_times": {"this_property": ["r²SCAN single point, 2 runs (9 atoms): 10 s (32 k-points) and 11 s (147 k-points) on 4 vCPUs (AMD EPYC).", "r²SCAN single point with band energies, 2 runs (9 atoms, 72 k-points): 11 s (bands at 3 k-points) and 23 s (bands at 63 k-points) on 4 vCPUs (AMD EPYC).", "r²SCAN+SOC single point with band energies, 3 runs (9 atoms, 64 k-points): from 15 s (bands at 20 k-points) to 28 s (bands at 41 k-points) on 16 vCPUs (Intel Xeon), summing to 65 s.", "r²SCAN+SOC single point with band energies (9 atoms, 64 k-points, bands at 56 k-points): 3.3 min on 4 vCPUs (Intel Xeon).", "BoltzTraP2, band interpolation and Boltzmann transport, 3 runs (9 atoms, 13 bands): from 8 s (99 irreducible k-points) to 10 s (135 irreducible k-points) on 4 vCPUs (AMD EPYC), summing to 27 s.", "Together these used 36 vCPU-minutes."]}}